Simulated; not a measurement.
{"formula": "CuZnPtO4", "space_group": "Imma", "property": "phonon spectrum", "method": {"name": "harmonic phonons by finite displacements in r²SCAN", "program": "The DFT code for the forces and phonopy 4.13 for the interpolation, with our own scripts for the force constants and sums", "known_error": "In our tests of r²SCAN on magnetic insulators, mostly with a U, the highest optical frequency at Γ, without any longitudinal shift, was typically 1% from the measured one and at worst 35% (17 crystals), and the entropy, which lacks the spins' part, up to 22% too low (4)."}, "notes": ["The force constants are from frozen waves at 6 distinct wavevectors, on a superlattice that is at least 11 Å across.", "Its magnetic state has less symmetry than its space group, as has any distortion that comes with it, which can split modes, and where it makes two kinds of one named point, the softer is listed.", "The LO–TO splitting is from Born charges and ε∞ found by perturbation theory with PBEsol+U, on the crystal as relaxed in PBEsol+U, with a U of 7 eV on Cu, so the longitudinal modes and the highest frequency are less sure than the rest.", "The optical frequencies at Γ are without the shift of the longitudinal modes.", "The sums over the modes are given whether or not the crystal survives to each temperature, and leave out anharmonicity, thermal expansion and the spins' part.", "An instability between the calculated wavevectors could be missed, as could a weak one to a uniform strain.", "The Debye temperature is that of a Debye spectrum with the same mean frequency, and can lie far from the usual one, which rests on the sound waves.", "The dispersion's lines are in the reciprocal axes of the conventional cell, and run from Γ up to the wave that doubles the primitive cell. A point with * is interpolated, which is least sure for the lowest branches, and can make a real mode imaginary. At ζ = 0 the longitudinal modes have their shift for that direction. The moments make some equivalent directions unlike. Each line is only one of those, and its indices don't say which.", "Wavevectors q are in the reciprocal axes of the conventional cell.", "The values leave out spin–orbit coupling.", "The remaining notes are on the crystal's structure and ground state.", "r²SCAN binds monovalent Cu in oxides too weakly against divalent Cu and the metal, by about 0.1 eV for each Cu atom in our test against measurement. So it makes Cu₂O unstable against CuO and Cu, though the real one is stable.", "r²SCAN can choose the wrong magnetic order, or give one to a crystal that really has none."], "caution": "The crystal's structure or ground state is in some doubt; see the notes after the results.", "values": {"has_imaginary_modes": false, "highest_frequency_cm-1": 666, "optical_frequencies_at_gamma_cm-1": [111, 138, 141, 151, 152, 160, 160, 160, 161, 182, 213, 214, 255, 262, 282, 284, 312, 315, 380, 392, 408, 483, 484, 507, 511, 516, 546, 546, 552, 553, 558, 569, 570, 577, 589, 593, 603, 639, 642], "highest_longitudinal_frequency_at_gamma_cm-1": 646, "frequencies_at_zone_boundary_cm-1": {"q = (1/2, 0, 1/2)": [61, 64, 108, 120, 127, 135, 149, 152, 164, 165, 174, 176, 178, 226, 230, 247, 254, 272, 278, 286, 380, 389, 397, 436, 464, 489, 495, 497, 508, 539, 546, 553, 554, 562, 571, 572, 581, 585, 600, 608, 620, 666], "q = (0, 0, 1)": [74, 92, 93, 96, 136, 139, 146, 159, 163, 170, 173, 181, 189, 195, 197, 249, 270, 276, 281, 296, 370, 381, 389, 447, 455, 474, 501, 507, 508, 513, 538, 554, 559, 561, 566, 575, 592, 596, 599, 603, 639, 653], "q = (0, 1/2, 1/2)": [74, 87, 89, 93, 111, 147, 157, 163, 166, 174, 175, 183, 186, 190, 219, 219, 226, 305, 318, 328, 337, 348, 356, 456, 460, 492, 497, 520, 524, 525, 528, 534, 554, 557, 578, 579, 600, 602, 610, 623, 643, 647], "q = (1/2, 1/2, 0)": [95, 95, 113, 114, 144, 146, 150, 154, 160, 160, 180, 180, 208, 208, 216, 216, 246, 249, 324, 324, 339, 340, 424, 426, 490, 491, 498, 503, 526, 527, 547, 550, 551, 552, 567, 567, 578, 579, 625, 626, 630, 631]}, "dispersion_cm-1": {"(ζ, 0, 0)": {"ζ = 0": [0, 0, 0, 111, 138, 141, 152, 160, 160, 160, 160, 161, 182, 214, 230, 255, 262, 282, 284, 312, 315, 380, 392, 408, 484, 506, 507, 511, 516, 546, 546, 552, 553, 558, 569, 570, 577, 589, 593, 639, 642, 643], "ζ = 1/2*": [62, 77, 111, 112, 127, 136, 143, 156, 159, 163, 168, 176, 183, 237, 238, 240, 249, 269, 277, 289, 382, 387, 399, 432, 470, 482, 491, 509, 521, 524, 537, 546, 562, 569, 571, 571, 581, 585, 596, 617, 620, 662], "ζ = 1": [74, 92, 93, 96, 136, 139, 146, 159, 163, 170, 173, 181, 189, 195, 197, 249, 270, 276, 281, 296, 370, 381, 389, 447, 455, 474, 501, 507, 508, 513, 538, 554, 559, 561, 566, 575, 592, 596, 599, 603, 639, 653]}, "(0, ζ, 0)": {"ζ = 0": [0, 0, 0, 111, 141, 142, 151, 157, 160, 160, 160, 161, 182, 213, 214, 255, 262, 282, 284, 312, 315, 380, 392, 408, 483, 484, 507, 511, 517, 546, 552, 553, 558, 565, 570, 577, 589, 593, 603, 627, 639, 642], "ζ = 1/2*": [67, 75, 104, 105, 110, 148, 152, 154, 162, 168, 172, 182, 192, 204, 214, 221, 228, 304, 323, 323, 340, 344, 354, 458, 468, 478, 505, 519, 519, 526, 534, 548, 552, 556, 563, 581, 600, 602, 604, 624, 644, 649], "ζ = 1": [74, 92, 93, 96, 136, 139, 146, 159, 163, 170, 173, 181, 189, 195, 197, 249, 270, 276, 281, 296, 370, 381, 389, 447, 455, 474, 501, 507, 508, 513, 538, 554, 559, 561, 566, 575, 592, 596, 599, 603, 639, 653]}, "(0, 0, ζ)": {"ζ = 0": [0, 0, 0, 111, 138, 141, 151, 152, 160, 160, 161, 161, 195, 213, 214, 255, 262, 283, 285, 315, 317, 380, 400, 408, 483, 484, 507, 511, 516, 546, 552, 553, 558, 569, 570, 577, 588, 589, 603, 611, 639, 646], "ζ = 1/2*": [49, 55, 91, 103, 125, 137, 145, 146, 164, 166, 172, 174, 194, 205, 206, 255, 263, 279, 282, 308, 340, 381, 395, 426, 466, 494, 498, 509, 510, 527, 546, 553, 555, 561, 567, 577, 592, 600, 602, 603, 639, 652], "ζ = 1": [74, 92, 93, 96, 136, 139, 146, 159, 163, 170, 173, 181, 189, 195, 197, 249, 270, 276, 281, 296, 370, 381, 389, 447, 455, 474, 501, 507, 508, 513, 538, 554, 559, 561, 566, 575, 592, 596, 599, 603, 639, 653]}}, "density_of_states": {"bin_width_cm-1": 40, "percent_of_modes": [0, 3, 7, 11, 11, 6, 5, 5, 3, 4, 2, 4, 9, 11, 12, 6, 3]}, "mean_frequency_cm-1": 361, "mean_frequency_by_element_cm-1": {"Cu": 216, "Zn": 178, "Pt": 204, "O": 483}, "debye_temperature_of_the_mean_frequency_K": 693, "widest_gap_cm-1": 0, "zero_point_energy_meV_per_atom": 67.2, "vibrational_free_energy_meV_per_atom": {"50 K": 67, "100 K": 66, "200 K": 57, "298 K": 41, "600 K": -44, "1000 K": -212}, "vibrational_entropy_J_per_K_mol_atoms": {"50 K": 1.2, "100 K": 4.7, "200 K": 12.3, "298 K": 19.1, "600 K": 34.0, "1000 K": 46.2}, "isochoric_heat_capacity_J_per_K_mol_atoms": {"50 K": 2.8, "100 K": 7.6, "200 K": 14.8, "298 K": 18.9, "600 K": 23.1, "1000 K": 24.2}, "isochoric_specific_heat_at_298_K_J_per_g_K": 0.341, "mean_on_site_force_constant_N_per_m": {"Cu": 219, "Zn": 145, "Pt": 703, "O": 237}, "rms_displacement_along_one_axis_at_298_K_Å": {"Cu": 0.074, "Zn": 0.078, "Pt": 0.056, "O": 0.076}, "rms_displacement_along_one_axis_at_0_K_Å": {"Cu": 0.039, "Zn": 0.041, "Pt": 0.025, "O": 0.051}, "rms_displacement_by_axis_at_298_K_Å": {"Cu": {"a": 0.074, "b": 0.068, "c": 0.08}, "Zn": {"a": 0.081, "b": 0.074, "c": 0.078}, "Pt": {"a": 0.059, "b": 0.049, "c": 0.058}, "O": {"a": 0.076, "b": 0.069, "c": 0.081}}}, "structure": {"cell": {"a": 5.692, "b": 6.057, "c": 9.016}, "sites": [["Cu", "4c", 0.25, 0.25, 0.25], ["Zn", "4e", 0, 0.25, 0.6607], ["Pt", "4a", 0, 0, 0], ["O", "8h", 0, 0.0294, 0.2235], ["O", "8i", 0.2333, 0.25, 0.9818]], "relaxed_in": "r²SCAN", "starting_structure": "a calculated one from the Alexandria database"}, "ground_state": {"method": "r²SCAN", "program": "dft", "energy_above_hull_meV_per_atom": 2, "magnetic_order": "antiferromagnetic"}, "notes_on_the_results": {"notes": ["The zone's boundary is listed only where a wave doubles the cell. The softest mode there has 59% of its kinetic energy on Pt, 15% on O, 13% on Zn and 13% on Cu. Cu moves furthest.", "The spectrum has no gap wider than 6 cm⁻¹.", "The forces are those of its calculated antiferromagnetic order at 0 K.", "The remaining notes are on the crystal's structure and ground state.", "Without a U, the gap in r²SCAN of a compound with moments on an open d shell can be several times too narrow."]}, "run_times": {"this_property": ["r²SCAN single point, 193 runs (spin-polarised): from 28 s (28 atoms, 96 k-points) to 2.4 min (56 atoms, 48 k-points) on 16 vCPUs, summing to 4.2 h.", "PBEsol+U single point, 2 runs (28 atoms, 30 k-points, spin-polarised): 27 to 38 s each on 4 vCPUs (AMD EPYC).", "PBEsol+U single point (28 atoms, 147 k-points, spin-polarised): 26 s on 16 vCPUs (AMD EPYC).", "PBEsol+U search for the lowest filling of the orbitals (28 atoms, 8 k-points, spin-polarised, light settings): 48 s on 4 vCPUs (AMD EPYC).", "PBEsol+U relaxation (28 atoms, 30 k-points, spin-polarised, 6 steps): 19 s on 16 vCPUs (AMD EPYC).", "PBEsol+U single point with band energies, 2 runs (28 atoms, 147 k-points, spin-polarised): 23 s (bands at 5 k-points) and 52 s (bands at 79 k-points) on 16 vCPUs (AMD EPYC).", "PBEsol+U DFPT permittivity and Born charges with their ground state (28 atoms, 75 k-points, further k-points of its own for the field's response, spin-polarised): 1.7 min on 16 vCPUs (AMD EPYC).", "phonopy, phonon spectrum and thermal properties from given force constants (14 atoms): 6 s on 4 vCPUs (AMD EPYC).", "phonopy, phonon density of states from given force constants (14 atoms): 4 s on 4 vCPUs (AMD EPYC).", "phonopy, phonon dispersion from given force constants (14 atoms): 1 s on 4 vCPUs (AMD EPYC).", "Together these used 69 vCPU-hours."]}}